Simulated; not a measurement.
{"formula": "MgRuPdSn", "space_group": "F-43m", "property": "band gap", "method": {"name": "HSE06, without phonons or spin–orbit coupling", "program": "dft", "known_error": "In our tests HSE06 closed several narrow gaps, of up to 0.3 eV, and an optical one of 0.75 eV. A zero can also be false where the real crystal has a lower symmetry."}, "values": {"band_gap_eV": 0.0, "band_gap_with_spin_orbit_eV": null}, "structure": {"cell": {"a": 6.34}, "sites": [["Mg", "4a", 0, 0, 0], ["Ru", "4c", 0.25, 0.25, 0.25], ["Pd", "4d", 0.75, 0.75, 0.75], ["Sn", "4b", 0.5, 0.5, 0.5]], "relaxed_in": "r²SCAN", "starting_structure": "a calculated one from the Alexandria database"}, "ground_state": {"method": "r²SCAN", "program": "dft", "energy_above_hull_meV_per_atom": 38, "band_gap_eV": 0.0, "band_gap_with_spin_orbit_eV": 0.0, "magnetic_order": "none"}, "notes_on_the_results": {"notes": ["HSE06 with spin–orbit coupling wasn't run, since so plain a metal would have no gap with it either."]}, "run_times": {"this_property": ["HSE06 single point with band energies (4 atoms, 6×6×6 k-mesh, bands at 6 k-points): 13 s on 16 vCPUs (AMD EPYC)."]}}